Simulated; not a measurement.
{"formula": "Pd8Bi2P", "space_group": "Immm", "property": "plasma frequency and Fermi velocity", "method": {"name": "r²SCAN", "program": "The DFT code and BoltzTraP2 26.3.1", "known_error": "In our tests on 28 metals, its plasma frequencies missed the measured ones by 13% in the median and were mostly too high, most of all in the magnets Fe and FeSn, at 1.7 and 2.6 times the measured."}, "notes": ["BoltzTraP2 interpolated the bands from 454 irreducible k-points. The sums over the Fermi surface are at 300 K, without spin–orbit coupling. The plasma frequency is Drude's, unscreened. All electrons are taken to have one mean free path λ, which isn't calculated. Correlations that make electrons heavier are left out."], "structure": {"cell": {"a": 4.589, "b": 5.853, "c": 13.841}, "sites": [["Pd", "4g", 0, 0.2308, 0], ["Pd", "4i", 0, 0, 0.1957], ["Pd", "8l", 0, 0.2466, 0.3768], ["Bi", "4j", 0.5, 0, 0.3215], ["P", "2b", 0, 0.5, 0.5]], "relaxed_in": "r²SCAN", "starting_structure": "a calculated one from the Alexandria database"}, "values": {"plasma_frequency_eV": 4.08, "rms_fermi_velocity_1e5_m_per_s": 5.44, "resistivity_times_mean_free_path_1e-16_ohm_m2": 16.9, "lowest_plasma_frequency_eV": 2.49, "highest_plasma_frequency_eV": 5.5, "resistivity_times_mean_free_path_along_best_axis_1e-16_ohm_m2": 9.62, "resistivity_times_mean_free_path_along_worst_axis_1e-16_ohm_m2": 45.5}, "ground_state": {"method": "r²SCAN", "program": "dft", "energy_above_hull_meV_per_atom": 43, "magnetic_order": "none"}, "notes_on_the_results": {"notes": ["The plasma frequency is 5.50 eV along a, 3.69 along b and 2.49 along c, with a root mean square of 4.08. On their own k-mesh, these sums have 0.36 states per eV and atom at the Fermi level.", "The resistivity times λ is 9.62 × 10⁻¹⁶ Ω m² along a, 19.5 along b and 45.5 along c, with a harmonic mean of 16.9."]}, "run_times": {"this_property": ["r²SCAN single point with band energies, 5 runs (11 atoms, 240 k-points): from 12 s (bands at 192 k-points) to 22 s (bands at 320 k-points) on 16 vCPUs, summing to 77 s.", "BoltzTraP2, band interpolation and Boltzmann transport, 3 runs (11 atoms, 6 bands): from 5 s (77 irreducible k-points) to 7 s (454 irreducible k-points) on 4 vCPUs (AMD EPYC), summing to 18 s.", "Together these used 22 vCPU-minutes."]}}